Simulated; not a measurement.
{"formula": "Hf2V3Pt", "space_group": "R-3m", "property": "relaxed structure and formation energy", "method": {"name": "r²SCAN", "program": "our DFT code", "known_error": "On alloys and other crystals with few anions or none in our tests, it missed measured formation enthalpies by 0.05 eV per atom and volumes by 1.5% on average. Its competing phases and elements may have used one too. Put on one zero, their energies agreed within 0.13 meV per atom in nine of ten, but about one magnetic run in fifty ended in another state."}, "notes": ["A learned potential took the relaxation's first steps, and DFT finished it. No distortion of lower symmetry was looked for, except any that an order of spins or orbitals brings, so the crystal may be unstable against one.", "The values with spin–orbit coupling rest on a further run, with no atom moved. All the others leave it out. In our tests on six compounds, our DFT code and VASP differed by 0.01 eV per atom on average in the coupling's effect on the formation energy.", "The hull is built from a list of measured and predicted phases of these elements, in the same method. Most of those were relaxed by a learned potential and then loosely by DFT, which in a few left the potential's cell as it was.", "In our tests the cohesive energies of 22 transition metals missed by 0.4 eV per atom on average, and a compound carries its elements' errors in proportion.", "The states at the Fermi level are averaged over about 0.1 eV.", "The formation energy is relative to hcp Hf, bcc V and fcc Pt.", "Our list of phases has no other structure of this formula, so none was compared."], "structure": {"cell": {"a": 5.082, "c": 13.086}, "sites": [["Hf", "6c", 0, 0, 0.3749], ["V", "9d", 0.5, 0, 0.5], ["Pt", "3a", 0, 0, 0]], "relaxed_in": "r²SCAN", "before_relaxation": {"source": "a calculated one from the Alexandria database", "space_group": "R-3m", "cell": {"a": 5.094, "c": 13.199}, "sites": [["Hf", "6c", 0, 0, 0.3748], ["V", "9d", 0.5, 0, 0.5], ["Pt", "3a", 0, 0, 0]]}}, "values": {"formation_energy_eV_per_atom": -0.482, "energy_above_hull_meV_per_atom": 0, "cohesive_energy_eV_per_atom": 5.89, "band_gap_eV": 0.0, "states_at_fermi_level_per_eV_per_atom": 0.81, "unenhanced_sommerfeld_coefficient_mJ_per_K2_per_mol_of_atoms": 1.91, "density_g_per_cm3": 12.0, "volume_Å3_per_atom": 16.26, "magnetic_order": "none", "formation_energy_with_spin_orbit_eV_per_atom": -0.494, "band_gap_with_spin_orbit_eV": 0.0, "states_at_fermi_level_with_spin_orbit_per_eV_per_atom": 0.82, "dimensions_of_bonding": 3, "is_polar": false, "nearest_neighbours_Å": {"V–V": 2.54, "V–Pt": 2.63, "Hf–Pt": 2.98}, "neighbours": {"Hf": "3 Pt at 2.98 Å, 9 V (6 at 3.02 and 3 at 3.10 Å) and 4 Hf (3 at 3.13 and 1 at 3.27 Å)", "V": "4 V at 2.54 Å, 2 Pt at 2.63 Å and 6 Hf (4 at 3.02 and 2 at 3.10 Å) [icosahedron]", "Pt": "6 V at 2.63 Å and 6 Hf at 2.98 Å [icosahedron]"}, "lowest_mixture_of_other_formulas": [{"formula": "Hf2Pt", "space_group": "Fd-3m", "share_of_atoms": 0.5, "formation_energy_eV_per_atom": -0.846, "structure_is_by_analogy": true}, {"formula": "V", "share_of_atoms": 0.5}], "energy_above_that_mixture_meV_per_atom": -59}, "notes_on_the_results": {"notes": ["The relaxed crystal is itself among the listed phases, one from Alexandria.", "No lower state came from starting with parallel or opposed spins. The first, coarse run had moments, which died in the relaxation."]}, "run_times": {"relaxation_and_ground_state": ["The learned potential PET-OMat, first guess at the structure, which DFT may not use (6 atoms): 7 s on 4 vCPUs (AMD EPYC).", "Our DFT code, r²SCAN single point, 9 runs: from 9 s (6 atoms, 448 k-points, light settings) to 30 s (12 atoms, 256 k-points, spin-polarised, light settings) on 4 vCPUs (AMD EPYC), summing to 2.4 min.", "Our DFT code, r²SCAN single point, 3 runs (12 atoms, spin-polarised, light settings): from 25 s (256 k-points) to 45 s (224 k-points) on 16 vCPUs (AMD EPYC), summing to 1.9 min.", "Our DFT code, r²SCAN relaxation, 2 runs (6 atoms, 432 k-points, spin-polarised, 5 steps): 10 to 11 s each on 16 vCPUs (AMD EPYC).", "Our DFT code, r²SCAN single point with band energies (6 atoms, 448 k-points, bands at 247 k-points): 19 s on 4 vCPUs (AMD EPYC).", "Our DFT code, r²SCAN single point with density of states (6 atoms, 6×6×6 k-mesh, 12×12×12 k-mesh for the density of states): 16 s on 4 vCPUs (AMD EPYC).", "Our DFT code, r²SCAN+SOC single point with density of states (6 atoms, 6×6×6 k-mesh, 12×12×12 k-mesh for the density of states): 17 s on 16 vCPUs (AMD EPYC).", "Together these used 53 vCPU-minutes."]}}